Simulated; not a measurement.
{"formula": "K2CuNbS4", "space_group": "Fddd", "property": "relaxed structure and ground state", "method": {"name": "rVV10", "program": "VASP 6.6.1", "in_general": "The crystal is relaxed with density functional theory in VASP, a plane-wave PAW code, using rVV10, a nonlocal van der Waals functional, with spin. DFT starts from a learned potential's guess (PET-MAD or PET-OMat) where that lies near the starting structure, and from the starting structure too where the guess goes far. A few collinear magnetic orders are tried wherever a moment survives, and the relaxation keeps the starting symmetry unless such an order lowers it. All this is at 0 K, for perfectly ordered crystals, without zero-point energy, spin–orbit coupling or a Hubbard U. VASP gives the energies, forces and stresses, and our own optimiser moves the atoms and the cell, with the stress corrected for the finite cutoff."}, "values": {"volume_Å3_per_atom": 25.91, "density_g_per_cm3": 2.91, "formation_energy_eV_per_atom": -1.118, "band_gap_eV": 1.93, "least_direct_gap_eV": 2.08, "magnetic_order": "none"}, "structure": {"origin_choice": 2, "cell": {"a": 5.59, "b": 12.998, "c": 22.823}, "sites": [["K", "16g", 0.125, 0.125, 0.4461], ["Cu", "8a", 0.125, 0.125, 0.125], ["Nb", "8b", 0.125, 0.125, 0.625], ["S", "32h", 0.1171, 0.2717, 0.9323]], "relaxed_in": "rVV10", "starting_structure": "a measured one from the Crystallography Open Database", "before_relaxation": {"space_group": "Fddd", "origin_choice": 2, "cell": {"a": 5.585, "b": 13.132, "c": 23.126}, "sites": [["K", "16g", 0.125, 0.125, 0.4465], ["Cu", "8a", 0.125, 0.125, 0.125], ["Nb", "8b", 0.125, 0.125, 0.625], ["S", "32h", 0.1139, 0.274, 0.931]]}}, "measured": ["Measured at an unlisted temperature: a = 5.585 Å, b = 13.132 Å and c = 23.126 Å (Zeitschrift für Kristallographie 211, 931, 1996; COD 8103944). The relaxed volume is 2.2% smaller. In the measured cell, the relaxed fractional coordinates put every atom within 0.05 Å of its measured place."], "notes_on_the_results": {"notes": ["Relaxed K₂CuNbS₄: space group Fddd, 16 atoms in the primitive cell, 25.91 Å³ per atom, 2.91 g/cm³", "Neighbours: K has 8 S at 3.36 to 3.50 Å. Cu has 4 S at 2.36 Å and 2 Nb at 2.79 Å [CuS₄ tetrahedron, angles 105 to 113°]. Nb has 4 S at 2.31 Å and 2 Cu at 2.79 Å [NbS₄ tetrahedron]. S has 1 Nb at 2.31 Å, 1 Cu at 2.36 Å (Nb–S–Cu 73°) and 4 K at 3.36 to 3.50 Å. The shortest K–Cu distance is 3.89 Å and K–Nb 3.89 Å.", "Formation energy: −1.118 eV per atom, from bcc K (space group Im-3m), fcc Cu (space group Fm-3m), bcc Nb (space group Im-3m) and orthorhombic S₈ (space group Fddd).", "Magnetism: no moments survive from a start with parallel spins.", "Band gap (rVV10): 1.93 eV, indirect, from a point near k = (0.47, 0, 0) to the zone-boundary point k = (0, 0, 1). The least direct gap is 2.08 eV, at a point near k = (0.46, 0, 0). Here k is in the reciprocal axes of the conventional cell."]}, "run_times": {"this_calculation": ["VASP, rVV10 single point, 2 runs (16 atoms): 74 s (15 k-points, spin-polarised, light settings) and 2.0 min (81 k-points) on 32 vCPUs (Intel Xeon).", "The learned potential PET-OMat, finite-difference Hessian to precondition DFT's relaxation (16 atoms): 10 s on 4 vCPUs (AMD EPYC).", "VASP, rVV10 relaxation (16 atoms, 15 k-points, 5 steps): 2.9 min on 32 vCPUs (AMD EPYC).", "VASP, rVV10 single point with band energies (16 atoms, 20 k-points, bands at 85 k-points): 3.4 min on 32 vCPUs (Intel Xeon).", "Together these used 5.1 vCPU-hours."]}}